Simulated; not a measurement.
{"formula": "LaZnSbO", "space_group": "P4/nmm", "property": "point defect", "of": {"defect": "O on Sb's site"}, "method": {"name": "DD-RSH-CAM supercell at one k-point, with the atoms held where r²SCAN left them after a search in PBEsol, and corrected for its size", "program": "Our DFT code for the hybrid's energies, with VASP 6.6.1 for the search and the defect's orbitals, our DFT code for the band gap and the permittivities, and pydefect 0.10.1 for the correction", "known_error": "This sort of defect wasn't checked systematically, but donors' levels deeper than 0.1 eV were 0.4 eV from measured ones on average, and anion vacancies' 0.2 eV. Those checks against measurement, and any on this hybrid's levels in the notes, took its energies from VASP, and weren't repeated with our DFT code's, which are used here."}, "notes": ["Charges from +1 to −3 were calculated, in a supercell of 48 atoms whose images lie 9.5 Å apart. There, at one mean-value k-point, away from Γ, VASP relaxed 23 defect structures with PBEsol, and then, with r²SCAN, the best at each charge that the defect held. A relaxation stops, often at its first step in the second functional, once it is predicted to gain under 4 meV more in the first or 8 meV in the second, and that gain is counted. One that runs out of steps may have up to 50 meV left. The size correction (after Kumagai and Oba) uses a static permittivity of 24 to 26 by axis, from our DFT code's perturbation theory with r²SCAN. That functional gives this crystal a direct gap of only 0.20 eV, so the permittivity is a rough one, from a coarse k-mesh that avoids the points of high symmetry.", "Only the nearest neighbours are listed, so longer bonds may be left out.", "In our tests on nine oxides of Zn, Cd or main-group metals, DD-RSH-CAM's gap was always wider than the measured one, by 0.7 eV on average. So this gap may be too wide, and levels may lie nearer one edge or both than is given.", "The remaining notes are on the crystal's structure and ground state.", "With spin–orbit coupling a gap in r²SCAN is usually too narrow, so it needn't be nearer the real one than the gap without."], "caution": "Some of these results are doubtful; see the notes after them.", "structure": {"origin_choice": 2, "cell": {"a": 4.228, "c": 9.602}, "sites": [["La", "2c", 0.25, 0.25, 0.3796], ["Zn", "2a", 0.75, 0.25, 0], ["Sb", "2c", 0.25, 0.25, 0.8226], ["O", "2b", 0.75, 0.25, 0.5]], "relaxed_in": "r²SCAN", "starting_structure": "a calculated one from the Materials Project"}, "values": {"host_band_gap_eV": 0.79, "stable_charges": [1, -1], "further_charges_may_be_stable": true, "transition_levels": [{"charges": "+1/-1", "above_valence_band_eV": 0.39, "below_conduction_band_eV": 0.4}]}, "ground_state": {"method": "r²SCAN", "program": "our DFT code", "energy_above_hull_meV_per_atom": 0, "magnetic_order": "none"}, "notes_on_the_results": {"notes": ["Those differ slightly, which adds to the error of any difference between the runs, and can by itself fail a check.", "VASP then ran DD-RSH-CAM on six of the defect's structures and on the perfect cell, with the atoms held. Those are the states that were stable in r²SCAN or might become so, and the hybrid hasn't tested any other charge. The valence-band top is the perfect cell's highest level, moved by r²SCAN's step from its k-point to the true top, and the gap of 0.8 eV is DD-RSH-CAM's by our DFT code. Spin–orbit coupling is left out, and may narrow that gap by up to a few tenths of an eV. DD-RSH-CAM's share of exact exchange falls from 100% at short range to 10% at long range, which is the inverse of the crystal's electronic permittivity, and is half way between at 0.4 Å. Our DFT code then ran each of VASP's DD-RSH-CAM supercells again, with its own PAW files, starting from VASP's spins, and sought no other spin. The hybrid's energies and forces, the potentials for its size corrections and the perfect cell's levels are all our DFT code's. VASP's runs give only the shapes and heights of the defect's orbitals, which decide whether a state counts, and the atoms' shares of the spin.", "As the Fermi level rises through the gap, the defect's charge goes from +1 to −1. (+1/−1) lies 0.39 eV above the valence-band top and 0.40 eV below the conduction-band bottom. It takes more than one electron at once (negative U), and there the charge 0 lies 0.37 eV higher by a hydrogen-like estimate.", "Counting from the valence-band top, the study from r²SCAN's energies, in HSE06's gap of 0.6 eV, has (0/−1) shallow, about 0.012 eV from the valence-band top by a hydrogen-like model.", "At a charge of +1, it has 4 Zn at 2.09 to 2.12 Å, where Sb had 4 Zn at 2.71 Å and 4 La at 3.56 Å (of which 4 La are now 4.15 to 4.19 Å away), and lies 0.9 Å off the site. At a charge of −1, it has 1 Zn at 1.83 Å and 2 La at 2.37 Å, where Sb had 4 Zn at 2.71 Å and 4 La at 3.56 Å (of which 2 La are now 4.02 Å away and 3 Zn are now 3.77 to 4.06 Å away), and lies 1.5 Å off the site, and one Zn atom has moved 2.1 Å towards the defect's site.", "At a charge of −1, DD-RSH-CAM leaves a force of 0.9 eV/Å, net of any in the perfect cell, on an atom, so that state might gain up to some tenths of an eV by relaxing.", "A charge of 0 came out stable in r²SCAN, and here its energy is only an estimate, so the level that skips it may be false.", "The remaining notes are on the crystal's structure and ground state.", "In r²SCAN, a gap as narrow as this crystal's is often half the real one, or less."]}, "run_times": {"this_property": ["Our DFT code, r²SCAN DFPT permittivity and Born charges with their ground state (8 atoms, 256 k-points, further k-points of its own for the field's response): 2.2 min on 4 vCPUs (Intel Xeon 6975P-C).", "Our DFT code, RPA@r²SCAN dielectric matrix at one q-point with its ground state (8 atoms, 4 k-points, 716 empty bands, 150 eV screening cutoff): 15 s on 16 vCPUs (Intel Xeon).", "Our DFT code, DD-RSH-CAM single point (8 atoms, 147 k-points): 77 s on 16 vCPUs (Intel Xeon).", "Our DFT code, DD-RSH-CAM's screened stand-in single point with band energies, 5 runs (8 atoms, 147 k-points): from 96 s (bands at 6 k-points) to 3.9 min (bands at 9 k-points) on 16 vCPUs (Intel Xeon), summing to 14 min.", "Our DFT code, r²SCAN single point (8 atoms, 64 k-points): 8 s on 4 vCPUs (Intel Xeon).", "Our DFT code, HSE06 single point (8 atoms, 147 k-points): 2.0 min on 16 vCPUs (Intel Xeon).", "Our DFT code, HSE06 single point with band energies, 5 runs (8 atoms, 147 k-points): from 2.5 min (bands at 5 k-points) to 4.9 min (bands at 9 k-points) on 16 vCPUs (Intel Xeon), summing to 19 min.", "Our DFT code, r²SCAN single point with band energies (8 atoms, 147 k-points, bands at 4 k-points): 11 s on 4 vCPUs (Intel Xeon).", "Our DFT code, r²SCAN DFPT permittivity and Born charges with their ground state (8 atoms, 75 k-points): 5.6 min on 4 vCPUs (Intel Xeon).", "Our DFT code, r²SCAN DFPT Γ-point phonons with their ground state (8 atoms, 75 k-points): 6.2 min on 16 vCPUs (Intel Xeon).", "pydefect, finite-size charge corrections, 32 runs: 1 to 3 s each on 4 vCPUs, summing to 71 s.", "Our DFT code, DD-RSH-CAM single point of a supercell, 7 runs (48 atoms, 1 k-point): from 1.9 min to 18 min (spin-polarised) on 4 vCPUs (Intel Xeon), summing to 65 min.", "Its runs, timed or not, include those on the perfect crystal, and the semilocal search for the defect's structures."]}}